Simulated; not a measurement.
{"formula": "BaAgIn2Ge", "space_group": "Imm2", "property": "orbital make-up of the electronic states", "method": {"name": "r²SCAN, with Löwdin's projections of the states", "program": "our DFT code", "known_error": "In our tests on 61 crystals, our DFT code and VASP agreed within 0.05 eV on a centre and 1 point on a share nine times in ten, but another choice of orbitals often changes a share by 10 to 60% of itself, and typically moves a centre by 0.1 eV, or by 0.3 for an early metal's d and 0.7 for a metal's p."}, "notes": ["Our DFT code projects the states on free atoms' orbitals, made orthogonal by Löwdin's method, and our own script averages over energy, so counts and shares are approximate.", "A shell's centre is the mean energy of the middle 80% of its filled states, over all its element's atoms, and its marks are the means around their 10% and 90% points. Its count includes its share of the bonds, so a formally empty shell has one too.", "Energies are from the Fermi level, and states are counted down to −12 eV, or −17 for Ba 5p, In 5s, In 5p, Ge 4s and Ge 4p. A shell may have gaps between its marks, so its centre is a mean and needn't be a level. Weight in a distant band can pull a mark far out, and the centre too.", "Densities of states are of both spins, and are converged to about 5%, except beside narrow peaks and in dips. Those at the Fermi level are averaged over about 0.1 eV, so beside a steep edge they take in its tail.", "The rest of the states lies in shells that aren't named, such as most elements' outer s, or in no orbital, as between the atoms. Most metals' empty p shells aren't projected on, so their neighbours' counts and shares take in part of that weight.", "The empty d shell of Ba is projected on for the shares, and not for the counts.", "The d shell of Ba is wide enough to take in part of the neighbours' states, so its weight at the Fermi level can be too high.", "These states are calculated without spin–orbit coupling, which would split Ba 5p and In 5p."], "values": {"filled_shells": {"Ba 5p": {"electrons_per_atom": 6.0, "centre_eV": -13.93, "lower_mark_eV": -14.1, "upper_mark_eV": -13.4}, "Ag 4d": {"electrons_per_atom": 9.8, "centre_eV": -4.92, "lower_mark_eV": -5.5, "upper_mark_eV": -4.1}, "In 5s": {"electrons_per_atom": 1.2, "centre_eV": -5.91, "lower_mark_eV": -8.9, "upper_mark_eV": -2.2}, "In 5p": {"electrons_per_atom": 2.3, "centre_eV": -3.03, "lower_mark_eV": -8.5, "upper_mark_eV": -0.6}, "Ge 4s": {"electrons_per_atom": 1.5, "centre_eV": -8.53, "lower_mark_eV": -9.8, "upper_mark_eV": -3.6}, "Ge 4p": {"electrons_per_atom": 3.3, "centre_eV": -2.62, "lower_mark_eV": -6.1, "upper_mark_eV": -0.8}}, "states_at_the_fermi_level_per_eV_per_atom": 0.26, "mean_states_per_eV_per_atom_in_ranges_from_the_fermi_level": {"−1.5 to 0 eV": 0.41, "−0.3 to 0 eV": 0.3, "0 to 0.3 eV": 0.2, "0 to 1.5 eV": 0.37}, "shares_at_the_fermi_level_percent": {"In 5p": 37, "Ba 5d": 25, "Ge 4p": 18, "In 5s": 7, "Ag 4d": 4, "Ge 4s": 2, "the rest": 8}, "states_at_the_fermi_level_per_eV_per_atom_of_its_element": {"Ba 5d": 0.32, "Ag 4d": 0.046, "In 5s": 0.042, "In 5p": 0.24, "Ge 4s": 0.027, "Ge 4p": 0.23}}, "structure": {"cell": {"a": 4.582, "b": 4.824, "c": 11.91}, "sites": [["Ba", "2a", 0, 0, 0], ["Ag", "2b", 0, 0.5, 0.2656], ["In", "2a", 0, 0, 0.6227], ["In", "2b", 0, 0.5, 0.7583], ["Ge", "2a", 0, 0, 0.3924]], "relaxed_in": "r²SCAN", "starting_structure": "a calculated one from the Alexandria database"}, "ground_state": {"method": "r²SCAN", "program": "our DFT code", "energy_above_hull_meV_per_atom": 38, "magnetic_order": "none"}, "notes_on_the_results": {"notes": ["Within 1.5 eV of the Fermi level the density of states, per eV and atom and averaged over about 0.1 eV, is highest (0.62) at −1.10 eV. Within 1.5 eV of the Fermi level it is lowest (0.19) at +0.20 eV.", "The remaining notes are on the crystal's structure and ground state.", "The crystal lies 38 meV per atom above another structure of this formula, one built by analogy with a form of BaAgIn₂Sn, in space group I4mm."]}, "run_times": {"this_property": ["Our DFT code, r²SCAN single point with density of states, 2 runs (5 atoms, 8×8×8 k-mesh, 15×15×15 k-mesh for the density of states): 19 to 21 s each on 16 vCPUs (AMD EPYC).", "Of these, the runs added for the analysis of the shells (methods run: r²SCAN) used 5.1 vCPU-minutes.", "Of these, the runs added for the analysis of the Fermi level (methods run: r²SCAN) used 5.6 vCPU-minutes.", "A calculation may also rest on runs that weren't added for it."]}}